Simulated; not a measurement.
{"formula": "Cu14GeSi", "space_group": "Amm2", "property": "relaxed structure and formation energy", "method": {"name": "r²SCAN", "program": "dft", "known_error": "On alloys and other crystals with few anions or none in our tests, it missed measured formation enthalpies by 0.05 eV per atom and volumes by 1.5% on average. Its competing phases and elements may have used any of our builds. Put on one zero, their energies agreed within 0.13 meV per atom in nine of ten, but about one magnetic run in fifty ended in another state."}, "notes": ["A learned potential took the relaxation's first steps, and DFT finished it. No distortion of lower symmetry was looked for, except any that an order of spins or orbitals brings, so the crystal may be unstable against one.", "The hull is built from a list of measured and predicted phases of these elements, in the same method. Most of those were relaxed by a learned potential and then loosely by DFT, which in a few left the potential's cell as it was.", "In our tests the cohesive energies of 22 transition metals missed by 0.4 eV per atom on average, and a compound carries its elements' errors in proportion.", "The states at the Fermi level are averaged over about 0.1 eV.", "A label such as Cu1 counts that element's sites, in the structure's order.", "The formation energy is relative to fcc Cu, diamond Ge and diamond Si.", "Our list of phases has no other structure of this formula, so none was compared."], "structure": {"cell": {"a": 8.237, "b": 5.201, "c": 8.787}, "sites": [["Cu", "2a", 0, 0, -0.0001], ["Cu", "2a", 0, 0, 0.5], ["Cu", "4c", 0.2451, 0, 0.1697], ["Cu", "4c", 0.2501, 0, 0.6709], ["Cu", "4d", 0, 0.2486, 0.75], ["Cu", "4e", 0.5, 0.2492, 0.0864], ["Cu", "8f", 0.249, 0.2471, 0.9203], ["Ge", "2b", 0.5, 0, 0.3359], ["Si", "2b", 0.5, 0, 0.8363]], "relaxed_in": "r²SCAN", "before_relaxation": {"source": "a calculated one from the Alexandria database", "space_group": "Amm2", "cell": {"a": 8.302, "b": 5.265, "c": 8.964}, "sites": [["Cu", "2a", 0, 0, 0], ["Cu", "2a", 0, 0, 0.4998], ["Cu", "4c", 0.2452, 0, 0.1695], ["Cu", "4c", 0.2507, 0, 0.6708], ["Cu", "4d", 0, 0.2483, 0.7498], ["Cu", "4e", 0.5, 0.2489, 0.086], ["Cu", "8f", 0.2489, 0.2468, 0.9204], ["Ge", "2b", 0.5, 0, 0.3353], ["Si", "2b", 0.5, 0, 0.8351]]}}, "values": {"formation_energy_eV_per_atom": 0.027, "energy_above_hull_meV_per_atom": 52, "cohesive_energy_eV_per_atom": 3.91, "band_gap_eV": 0.0, "states_at_fermi_level_per_eV_per_atom": 0.28, "unenhanced_sommerfeld_coefficient_mJ_per_K2_per_mol_of_atoms": 0.67, "density_g_per_cm3": 8.74, "volume_Å3_per_atom": 11.76, "magnetic_order": "none", "dimensions_of_bonding": 3, "is_polar": true, "nearest_neighbours_Å": {"Cu–Cu": 2.51, "Cu–Si": 2.52, "Cu–Ge": 2.55}, "neighbours": {"Cu1, Cu2 and Cu5": "12 Cu at 2.51 to 2.61 Å [anticuboctahedron]", "Cu3": "11 Cu at 2.51 to 2.60 Å and 1 Ge at 2.56 Å [cuboctahedron]", "Cu4": "1 Si at 2.52 Å and 11 Cu at 2.53 to 2.60 Å [cuboctahedron]", "Cu6": "8 Cu at 2.53 to 2.61 Å, 2 Ge at 2.55 and 2.56 Å and 2 Si at 2.55 Å [anticuboctahedron]", "Cu7": "10 Cu at 2.52 to 2.63 Å, 1 Si at 2.54 Å and 1 Ge at 2.56 Å [cuboctahedron]", "Ge": "10 Cu (2 at 2.55 and 8 at 2.56 Å) and 2 Si at 2.60 Å [anticuboctahedron]", "Si": "10 Cu (2 at 2.52, 4 at 2.54 and 4 at 2.55 Å) and 2 Ge at 2.60 Å [anticuboctahedron]"}, "lowest_mixture_of_other_formulas": [{"formula": "Cu", "share_of_atoms": 0.625}, {"formula": "Cu4Si", "space_group": "P2_13", "share_of_atoms": 0.312, "formation_energy_eV_per_atom": -0.081, "structure_is_from": "our own calculations"}, {"formula": "Ge", "share_of_atoms": 0.062}], "energy_above_that_mixture_meV_per_atom": 52}, "notes_on_the_results": {"notes": ["No lower state came from starting with parallel spins."]}, "run_times": {"relaxation_and_ground_state": ["The learned potential PET-MAD, first guess at the structure, which DFT may not use (16 atoms): 24 s on 4 vCPUs (AMD EPYC).", "r²SCAN single point, 2 runs (16 atoms): 32 s (48 k-points, spin-polarised) and 50 s (180 k-points, light settings) on 4 vCPUs (Intel Xeon).", "r²SCAN single point, 3 runs (16 atoms): from 19 s (180 k-points, spin-polarised, light settings) to 61 s (1,200 k-points) on 16 vCPUs (Intel Xeon), summing to 1.7 min.", "r²SCAN relaxation, 2 runs (16 atoms): 37 s (240 k-points, 6 steps) and 77 s (1,200 k-points, 5 steps) on 16 vCPUs (Intel Xeon).", "r²SCAN single point with band energies (16 atoms, 256 k-points, bands at 222 k-points): 62 s on 16 vCPUs (Intel Xeon).", "Together these used 81 vCPU-minutes."]}}